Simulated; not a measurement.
{"formula": "La7Zn3", "space_group": "C2/m", "property": "relaxed structure and formation energy", "method": {"name": "r²SCAN", "program": "dft", "known_error": "On alloys and other crystals with few anions or none in our tests, it missed measured formation enthalpies by 0.05 eV per atom and volumes by 1.5% on average. Its competing phases and elements may have used any of our builds. Put on one zero, their energies agreed within 0.13 meV per atom in nine of ten, but about one magnetic run in fifty ended in another state."}, "notes": ["A learned potential took the relaxation's first steps, and DFT finished it. No distortion of lower symmetry was looked for, except any that an order of spins or orbitals brings, so the crystal may be unstable against one.", "The hull is built from a list of measured and predicted phases of these elements, in the same method. Most of those were relaxed by a learned potential and then loosely by DFT, which in a few left the potential's cell as it was.", "The states at the Fermi level are averaged over about 0.1 eV.", "A label such as La1 counts that element's sites, in the structure's order.", "The formation energy is relative to double hcp La and hcp Zn.", "Our list of phases has no other structure of this formula, so none was compared."], "values": {"formation_energy_eV_per_atom": -0.188, "energy_above_hull_meV_per_atom": 29, "cohesive_energy_eV_per_atom": 3.38, "band_gap_eV": 0.0, "states_at_fermi_level_per_eV_per_atom": 0.97, "unenhanced_sommerfeld_coefficient_mJ_per_K2_per_mol_of_atoms": 2.29, "density_g_per_cm3": 6.39, "volume_Å3_per_atom": 30.38, "magnetic_order": "none", "dimensions_of_bonding": 3, "is_polar": false, "nearest_neighbours_Å": {"La–Zn": 3.09}, "neighbours": {"La1": "4 Zn (2 at 3.20 and 2 at 3.46 Å) and 8 La (4 at 3.65 and 4 at 3.77 Å) [distorted cuboctahedron]", "La2": "5 Zn (4 at 3.09 to 3.33 and 1 at 3.82 Å) and 6 La at 3.43 to 3.97 Å", "La3": "3 Zn (1 at 3.16 and 2 at 3.17 Å) and 8 La at 3.43 to 3.84 Å", "La4": "4 Zn (2 at 3.22 and 2 at 3.69 Å) and 9 La at 3.51 to 3.97 Å", "Zn1": "8 La (2 at 3.20, 4 at 3.22 and 2 at 3.46 Å) [distorted cube]", "Zn2": "10 La at 3.09 to 3.82 Å"}, "lowest_mixture_of_other_formulas": [{"formula": "La2Zn", "space_group": "I4/mmm", "share_of_atoms": 0.9, "formation_energy_eV_per_atom": -0.242, "structure_is_by_analogy": true}, {"formula": "La", "share_of_atoms": 0.1}], "energy_above_that_mixture_meV_per_atom": 29}, "structure": {"cell": {"a": 17.248, "b": 5.3, "c": 6.916, "beta": 106.06}, "sites": [["La", "2a", 0, 0, 0], ["La", "4i", 0.1933, 0, 0.6407], ["La", "4i", 0.3536, 0, 0.066], ["La", "4i", 0.4226, 0, 0.634], ["Zn", "2c", 0, 0, 0.5], ["Zn", "4i", 0.1911, 0, 0.1921]], "relaxed_in": "r²SCAN", "before_relaxation": {"source": "a calculated one from the Alexandria database", "space_group": "C2/m", "cell": {"a": 17.253, "b": 5.295, "c": 6.921, "beta": 105.81}, "sites": [["La", "2a", 0, 0, 0], ["La", "4i", 0.1951, 0, 0.6429], ["La", "4i", 0.3563, 0, 0.0708], ["La", "4i", 0.4209, 0, 0.6337], ["Zn", "2c", 0, 0, 0.5], ["Zn", "4i", 0.1907, 0, 0.1899]]}}, "notes_on_the_results": {"notes": ["The relaxed crystal is itself among the listed phases, one from Alexandria.", "No lower state came from starting with parallel or opposed spins. The first, coarse run had moments, which died in the relaxation."]}, "run_times": {"relaxation_and_ground_state": ["The learned potential PET-MAD, first guess at the structure, which DFT may not use (10 atoms): 10 s on 4 vCPUs (AMD EPYC).", "r²SCAN single point, 3 runs (10 atoms): from 16 s (128 k-points, light settings) to 31 s (36 k-points, spin-polarised) on 4 vCPUs (AMD EPYC), summing to 67 s.", "r²SCAN single point, 19 runs: from 11 s to 29 s (both of those: 10 atoms, 135 k-points, spin-polarised, light settings) on 16 vCPUs (AMD EPYC), summing to 5.2 min.", "r²SCAN relaxation, 2 runs (10 atoms, 144 k-points, spin-polarised, 6 steps): 35 to 36 s each on 16 vCPUs (AMD EPYC).", "r²SCAN single point with band energies (10 atoms, 160 k-points, bands at 233 k-points): 23 s on 16 vCPUs (AMD EPYC).", "Together these used 1.9 vCPU-hours."]}}